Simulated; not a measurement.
{"film": "amorphous In–Ga–Zn oxide (In:Ga:Zn = 3:2:1)", "defect": "one added H", "method": "Plane-wave PAW DFT in VASP 6.6.1, with the potentials In_d, Ga_d_GW, Zn, O and H, at 450 eV, in a periodic amorphous cell of about 72 metal atoms, made self-consistent at the one k-point (¼, ¼, ¼). Each run begins with a rough one in PBEsol, which in a charged cell gives a BRMIX warning, as it starts from neutral atoms. Every run is a single point at a structure that r²SCAN relaxed in our DFT code, in a cell that a learned potential had quenched. A defect's structure is a minimum from a search about one site. It needn't be the lowest there, nor its charge the stable one. The cell has one defect for about 100 O, and a uniform background cancels any charge. Its O are matched to the perfect film's by the least movement, which also names any vacant site, and a distance from the defect is from the nearest of that site and its H. r²SCAN and LAK are meta-GGAs, and HSE06 is a screened hybrid. A quadrupole coupling, as NMR sees it, is C_Q = eQV_zz/h, where V_zz is the largest principal value in size of the electric field gradient at the nucleus, with the atoms at rest and no spin. η is that tensor's asymmetry, from 0 to 1, and near 1 the sign of C_Q means little. Q is 2.85783 for ²H, −25.58 for ¹⁷O, 772 for ¹¹⁵In, 107 for ⁷¹Ga and 122 for ⁶⁷Zn, in mb (Pyykkö, Mol. Phys. 116, 1328, 2018), the last good to 8%. The cores are frozen, so their polarisation is left out. The atoms described are any H, any hydroxyl's O, the nearest metal to any H on metal and, where electrons are trapped, the nearby metal or pair of metals whose spheres gain most s electrons in r²SCAN. Beside an H, those must also match the metals that hold the electrons in our DFT code. If that leaves no O or no metal, the most changed one is added, which is that within 4 Å whose 1s level the defect moves most, up or down. In, Ga and Zn count as bonded to O within 2.65, 2.35 and 2.5 Å, and to H within 2.45, 2.2 and 2.25, and H to O within 1.3.", "film's_making": "The film is modelled by 8 cubic, periodic and stoichiometric cells of 174 atoms, with no surface and no hydrogen of their own. A learned potential cooled each from a melt, at 10 K/ps from 1,900 to 700 K, at no pressure. r²SCAN relaxed the cells to zero pressure, though a cube keeps a shear stress of about 1 GPa, and aged them: it put a vacancy (neutral, and +2) or a proton at each O, or a hydride beside each metal atom, relaxed, undid that and relaxed again, and kept any form that was over 0.04 eV lower with no O–O or metal–metal bond. A wider search can still find lower ones. A sputtered or ALD film isn't made so, and its structure may differ.", "known_errors": "Against PySCF's r²SCAN with all electrons in 11 small molecules, the gradients at In, Ga and Zn were on average 10 to 12% too small with the usual potentials, and 2 to 4% with semicore ones, which free the next s and p shells. With either they were about 4% too small at O, and 3% too large at H. In four cells of amorphous InGaZnO₄, semicore potentials raised In's by 10%, Ga's by 9% and Zn's by 4%. No value here is corrected for that. In five defects' cells with the usual potentials, a cutoff of 600 eV or four k-points moved an element's in r²SCAN by under 1% on average. No larger cell was tried, and no second code has repeated a film.", "lab_check": "Against seven measured couplings of Zn, Ga and O in crystalline oxides and hydroxides, r²SCAN's median miss was 20%, which misses our bar of 15%, LAK's 20% and HSE06's 18%. r²SCAN's were 20 to 26% too small at three Ga, 43% at the one Zn, and up to 17% too large at three O. With semicore potentials, which we tried afterwards, its median miss was 18%. We found none at In or H, or in a film.", "series": "Quadrupole couplings: added H atoms in amorphous In–Ga–Zn oxide (In:Ga:Zn = 3:2:1)", "cell": {"name": "cell 7, site 111", "atoms_with_no_defect": "In36 Ga24 Zn12 O102", "side_Å": 13.07, "film's_density_g/cm³": 6.15}, "charge": "−1", "hydrogen_is": "H on metal", "atoms_within_4_Å_of_the_defect_or_described_below,_by_their_numbers_in_this_cell,_xyz_in_Å": "H 174: 0.00 0.00 0.00; In 28: 0.64 -1.49 -0.78; Ga 50: 2.02 1.21 -0.31; O 108: 1.56 0.45 -1.89; O 142: -1.02 -2.27 0.51; O 151: 1.72 1.13 1.51; O 153: -1.19 -1.30 -2.29; Ga 39: 0.10 1.62 2.44; In 19: -2.61 -1.15 -0.68; Zn 60: -0.11 0.21 -2.95; O 141: -0.59 -0.09 2.92; O 83: 2.68 -1.47 0.08; O 111: -2.96 -0.02 1.02; Ga 38: -2.79 1.73 0.45; O 91: -1.64 2.87 -0.43; In 0: -0.58 -2.13 2.68; O 156: -3.15 0.92 -1.44; O 163: -1.88 2.09 2.25; O 85: 1.83 3.00 -0.83; O 131: 1.43 -2.77 -2.16", "about_this_form": ["This form came from a search for H on metal, which usually isn't the lowest at this charge: in r²SCAN a hydroxyl beside a metal–metal bond is often lower."], "nuclei": [{"nucleus": "²H of atom 174", "is": "an H on metal", "neighbours_(and_how_many_O_each_metal_has)": "In at 1.80 Å (5 O); nearest O at 2.49 and 2.54 Å", "C_Q_MHz": {"r²SCAN": 0.044, "LAK": 0.046, "HSE06": 0.045}, "η": {"r²SCAN": 0.27, "LAK": 0.27, "HSE06": 0.27}}, {"nucleus": "¹⁷O of atom 142", "is": "the most changed O within 4 Å", "neighbours_(and_how_many_O_each_metal_has)": "Ga at 1.87 Å (5 O), In at 2.22 Å (6 O), In at 2.24 Å (5 O), In at 2.28 Å (5 O)", "from_the_defect_Å": 2.54, "in_the_perfect_film": "Ga at 1.92 Å (5 O), In at 2.07 Å (5 O), In at 2.23 Å (6 O), In at 2.43 Å (6 O)", "moved_from_there_Å": 0.14, "in_the_perfect_film_in_r²SCAN": {"C_Q_MHz": -3.05, "η": 0.67}, "C_Q_MHz": {"r²SCAN": 1.51, "LAK": 1.42, "HSE06": 1.59}, "η": {"r²SCAN": 0.63, "LAK": 0.72, "HSE06": 0.53}}, {"nucleus": "¹¹⁵In of atom 28", "is": "the nearest metal to an H on metal", "neighbours": "O at 2.05, 2.22, 2.24, 2.38 and 2.42 Å; H at 1.80 Å; nearest metal Zn at 2.86 Å", "from_the_defect_Å": 1.8, "in_the_perfect_film": "O at 2.02, 2.06, 2.07, 2.20 and 2.38 Å; nearest metal Zn at 3.04 Å", "moved_from_there_Å": 0.28, "in_the_perfect_film_in_r²SCAN": {"C_Q_MHz": 214, "η": 0.71}, "C_Q_MHz": {"r²SCAN": -444, "LAK": -442, "HSE06": -468}, "η": {"r²SCAN": 0.42, "LAK": 0.41, "HSE06": 0.42}}], "other_atoms_within_4_Å": {"columns": "the atom (and its neighbours), its distance from the defect in Å, C_Q in MHz in the perfect film in r²SCAN, the same here in r²SCAN, LAK and HSE06, and η here in r²SCAN", "rows": ["Ga 50 (4 O) 2.37 22.7 -29.2 -29.5 -30.6 0.51", "O 108 (In2GaZn, was InGaZn) 2.49 5.00 -4.54 -4.33 -4.63 0.88", "O 151 (InGa2) 2.56 5.37 5.77 5.43 5.96 0.24", "O 153 (In3Zn) 2.89 3.76 4.32 4.07 4.53 0.15", "Ga 39 (5 O) 2.93 11.8 12.6 12.6 13.0 0.67", "In 19 (5 O, was 6 O) 2.94 229 238 235 250 0.41", "Zn 60 (4 O) 2.96 -24.4 22.9 23.3 23.4 0.67", "O 141 (In2Ga) 2.98 5.16 5.43 5.07 5.66 0.82", "O 83 (In2Ga) 3.06 4.77 4.73 4.40 4.96 0.37", "O 111 (In2Ga) 3.13 5.64 5.48 5.08 5.72 0.27", "Ga 38 (5 O) 3.31 -26.9 -28.3 -28.5 -29.4 0.27", "O 91 (In2Ga) 3.33 -3.79 -3.97 -3.73 -4.14 0.82", "In 0 (6 O) 3.47 -173 -160 -159 -171 0.44", "O 156 (In3Ga) 3.59 2.70 2.62 2.41 2.80 0.56", "O 163 (In2Ga2) 3.60 -2.23 -2.26 -2.16 -2.33 0.29", "O 85 (In2Ga2) 3.62 3.10 2.65 2.43 2.76 0.73", "O 131 (In3) 3.80 5.36 5.69 5.31 5.96 0.45"]}, "run_times": ["r²SCAN ground state, with core levels and field gradients, in VASP, 2 runs (174 to 175 atoms): 715 to 1,096 s each on 16 vCPUs (AMD EPYC, Intel Xeon).", "LAK ground state, with core levels and field gradients, in VASP (175 atoms): 812 s on 16 vCPUs (AMD EPYC).", "HSE06 ground state, with core levels and field gradients, in VASP (175 atoms): 2,599 s on 16 vCPUs (Intel Xeon)."]}